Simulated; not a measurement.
{"formula": "PdTaF6", "space_group": "C2/m", "property": "magnetic ground state among collinear orders", "method": {"name": "r²SCAN+rVV10", "program": "dft", "known_error": "On insulators without a U in our tests, it told rightly whether a magnet has a net moment or is an antiferromagnet in 124 of 135, missed measured ordered moments by 0.4 μB on average, and gave an order to 9 of 22 that really have none. Its competing phases and elements may have used any of our builds. Put on one zero, their energies agreed within 0.13 meV per atom in nine of ten, but about one magnetic run in fifty ended in another state."}, "notes": ["The moments are spins alone, and a site's is that within a sphere whose radius is about 0.4 of its atom's shortest bond.", "The values with spin–orbit coupling rest on a further run, with no atom moved and the spins started along c. All the others leave it out.", "Without a U, the gap in r²SCAN+rVV10 of a compound with moments on an open d shell can be several times too narrow."], "caution": "Some of these results are doubtful; see the notes after them.", "structure": {"cell": {"a": 7.681, "b": 6.018, "c": 5.337, "beta": 109.67}, "sites": [["Pd", "2a", 0, 0, 0], ["Ta", "2d", 0, 0.5, 0.5], ["F", "4i", 0.2586, 0, 0.5187], ["F", "8j", 0.072, 0.2773, 0.7723]], "relaxed_in": "r²SCAN+rVV10", "starting_structure": "a calculated one from the Alexandria database"}, "values": {"magnetic_order": "antiferromagnetic", "kind_of_order_is_decided_in_this_method": true, "net_moment_μB_per_formula_unit": 0.0, "site_moments_μB": {"Pd": [0.83, -0.83]}, "with_spin_orbit": {"sizes_of_spin_moments_μB": {"Pd": 0.82}}, "without_it_on_the_same_k_points": {"sizes_of_spin_moments_μB": {"Pd": 0.83}}, "list_of_orders": [{"order": "the ground state's order (spins opposed in none of the Pd–Pd pairs at 4.88 Å and all at 5.34 Å)", "energy_meV_per_magnetic_atom": -2.5}, {"order": "spins opposed in half of the Pd–Pd pairs at 4.88 Å and none at 5.34 Å", "energy_meV_per_magnetic_atom": -2.2}, {"order": "spins opposed in all of the Pd–Pd pairs at 4.88 Å and all at 5.34 Å", "energy_meV_per_magnetic_atom": -2.0}, {"order": "parallel spins", "energy_meV_per_magnetic_atom": 0}]}, "ground_state": {"method": "r²SCAN+rVV10", "program": "dft", "energy_above_hull_meV_per_atom": 96}, "notes_on_the_results": {"notes": ["By their coarse meshes of k-points, the list's energies can be several meV off.", "The crystal's relaxation began in space group P-1 with 8 atoms in the primitive cell, and ended within 0.03 Å of the higher symmetry of space group C2/m.", "Spins are parallel out to 4.88 Å, and opposed in all of the Pd–Pd pairs at 5.34 Å and in none at 6.02 Å. The spins form alternating (001) layers, 5.0 Å apart.", "This is the lowest state found from 11 collinear starts. The list's distances and energies, per Pd, are from rougher runs with fewer k-points, on the structure relaxed from parallel spins. With the two compared states relaxed and with the full k-points, this state lies 2.6 meV per Pd below parallel spins. The list leaves out further states, from +0.3 up."]}}